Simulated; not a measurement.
{"formula": "K3Pu2HfSe6", "space_group": "C2/m", "property": "relaxed structure and formation energy", "method": {"name": "r²SCAN+rVV10", "program": "dft", "known_error": "On compounds of Pa to Cm in our tests, with or without rVV10, it missed over 50 measured formation enthalpies by 0.07 to 0.08 eV per atom and 147 volumes by 2.2% on average."}, "notes": ["A learned potential took the relaxation's first steps, and DFT finished it. No distortion of lower symmetry was looked for, except any that an order of spins or orbitals brings, so the crystal may be unstable against one.", "The values with spin–orbit coupling rest on a further run, with no atom moved and the spins started along c. All the others leave it out. With Pa to Cm we haven't tested the coupling's effect on the formation energy against measurement, and it can differ much between functionals and between programs.", "The hull is built from a list of measured and predicted phases of these elements, in the same method. Most of those were relaxed by a learned potential and then loosely by DFT, which in a few left the potential's cell as it was.", "In our tests the cohesive energies of 22 transition metals missed by 0.4 eV per atom on average, and a compound carries its elements' errors in proportion.", "In our tests the cohesive energies of Th to Cm missed by up to 1 eV per atom.", "The density takes Pu's mass number as 244.", "The states at the Fermi level are averaged over about 0.1 eV.", "A label such as K1 counts that element's sites, in the structure's order.", "Our list of phases has no other structure of this formula, so none was compared.", "A partly filled 5f shell has several states in r²SCAN, and a calculation can end in one that is up to 0.1 eV per atom above the lowest, with another gap and another ranking of the magnetic orders. In our tests, r²SCAN's volumes for metals with moments on plutonium ran from 6% too small to 10% too large.", "The moments on plutonium are the spins alone, without the orbital moment, which opposes the spin and is usually as large or larger. The real moments on plutonium, and their order, may be quite different, and in many such metals they vanish. With five 5f electrons plutonium's real moment is about 1 μB at most, and with six it is zero, so a larger spin here doesn't mean a larger real moment.", "Plutonium has no stable isotope, so this crystal is radioactive.", "DFT can miss strong correlation in the 5f bands of plutonium, so the real states at the Fermi level may be quite different.", "r²SCAN+rVV10 can give a metal moments that are too large, or that the real one lacks, and can choose the wrong order."], "caution": "Some of these results are doubtful; see the notes after them.", "structure": {"cell": {"a": 7.209, "b": 12.603, "c": 7.905, "beta": 107.99}, "sites": [["K", "2a", 0, 0, 0], ["K", "4g", 0, 0.3276, 0], ["Pu", "4h", 0, 0.1657, 0.5], ["Hf", "2d", 0, 0.5, 0.5], ["Se", "4i", 0.2598, 0, 0.7082], ["Se", "8j", 0.2231, 0.3457, 0.7062]], "relaxed_in": "r²SCAN+rVV10", "before_relaxation": {"source": "a calculated one from the Alexandria database", "space_group": "C2/m", "cell": {"a": 7.24, "b": 12.542, "c": 8.035, "beta": 107.57}, "sites": [["K", "2a", 0, 0, 0], ["K", "4g", 0, 0.3296, 0], ["Pu", "4h", 0, 0.1663, 0.5], ["Hf", "2d", 0, 0.5, 0.5], ["Se", "4i", 0.2566, 0, 0.7033], ["Se", "8j", 0.2237, 0.3439, 0.7027]]}}, "values": {"formation_energy_eV_per_atom": -1.725, "energy_above_hull_meV_per_atom": 7, "cohesive_energy_eV_per_atom": 4.48, "band_gap_eV": 0.0, "states_at_fermi_level_per_eV_per_atom": 0.58, "unenhanced_sommerfeld_coefficient_mJ_per_K2_per_mol_of_atoms": 1.37, "density_g_per_cm3": 6.11, "volume_Å3_per_atom": 28.46, "magnetic_order": "ferromagnetic", "kind_of_order_is_decided_in_this_method": false, "net_moment_μB_per_formula_unit": 11.0, "formation_energy_with_spin_orbit_eV_per_atom": -1.702, "band_gap_with_spin_orbit_eV": 0.0, "states_at_fermi_level_with_spin_orbit_per_eV_per_atom": 0.57, "dimensions_of_bonding": 3, "is_polar": false, "nearest_neighbours_Å": {"Hf–Se": 2.72, "Pu–Se": 2.94, "K–Se": 3.21}, "neighbours": {"K1": "6 Se (4 at 3.21 and 2 at 3.39 Å) [KSe₆ octahedron, angles 75 to 105°]", "K2": "6 Se (2 at 3.22, 2 at 3.25 and 2 at 3.36 Å) [KSe₆ octahedron, angles 73 to 103°]", "Pu": "6 Se (2 at 2.94, 2 at 2.95 and 2 at 2.96 Å) [PuSe₆ octahedron, angles 80 to 95°]", "Hf": "6 Se (4 at 2.72 and 2 at 2.73 Å) [HfSe₆ octahedron]", "Se1": "1 Hf at 2.73 Å, 2 Pu at 2.95 Å and 3 K (2 at 3.25 and 1 at 3.39 Å)", "Se2": "1 Hf at 2.72 Å, 2 Pu at 2.94 and 2.96 Å and 3 K (1 at 3.21, 1 at 3.22 and 1 at 3.36 Å)"}, "lowest_mixture_of_other_formulas": [{"formula": "KPuSe2", "space_group": "R-3m", "share_of_atoms": 0.667, "formation_energy_eV_per_atom": -1.837, "structure_is_from": "Alexandria"}, {"formula": "K2HfSe3", "space_group": "C2/m", "share_of_atoms": 0.25, "formation_energy_eV_per_atom": -1.57, "structure_is_from": "OQMD"}, {"formula": "HfSe", "space_group": "P-6m2", "share_of_atoms": 0.083, "formation_energy_eV_per_atom": -1.375, "structure_is_by_analogy": true}], "energy_above_that_mixture_meV_per_atom": 7}, "notes_on_the_results": {"notes": ["Through its 6 Se, Pu shares edges with 3 Pu and 3 Hf. Through its 6 Se, Hf shares edges with 6 Pu. That count leaves out K.", "The formation energy is relative to bcc K, distorted δ-Pu (not its usual form, antiferromagnetic in r²SCAN+rVV10, unlike the real metal), hcp Hf and trigonal Se.", "The magnetic order is undecided, since the lowest states are too close to rank with confidence."]}, "run_times": {"relaxation_and_ground_state": ["The learned potential PET-OMat, first guess at the structure, which DFT may not use (12 atoms): 9 s on 4 vCPUs (AMD EPYC).", "r²SCAN+rVV10 single point (12 atoms, 30 k-points, spin-polarised): 10 min on 4 vCPUs (Intel Xeon).", "r²SCAN+rVV10 single point, 18 runs (spin-polarised): from 51 s (12 atoms, 100 k-points, light settings) to 2.1 h (48 atoms, 96 k-points) on 16 vCPUs, summing to 2.8 h.", "r²SCAN+rVV10 relaxation, 2 runs (spin-polarised): 6.7 min (12 atoms, 108 k-points, 6 steps) and 65 min (48 atoms, 30 k-points, 5 steps) on 16 vCPUs (Intel Xeon).", "r²SCAN+rVV10 single point, with its SCF unconverged (48 atoms, 96 k-points, spin-polarised): 77 min on 16 vCPUs (Intel Xeon).", "r²SCAN+rVV10 single point, out of memory (48 atoms, 96 k-points, spin-polarised): 3 s on 32 vCPUs (Intel Xeon).", "r²SCAN+rVV10 single point with band energies, 3 runs (12 atoms, 384 k-points, spin-polarised): from 5.3 min (bands at 21 k-points) to 6.2 min (bands at 215 k-points) on 16 vCPUs (Intel Xeon), summing to 17 min.", "r²SCAN+rVV10 single point with density of states (12 atoms, 4×4×4 k-mesh, 8×8×8 k-mesh for the density of states, spin-polarised): 2.3 min on 16 vCPUs (Intel Xeon).", "r²SCAN+rVV10+SOC single point with density of states (12 atoms, 4×4×4 k-mesh, 8×8×8 k-mesh for the density of states): 11 min on 16 vCPUs (Intel Xeon).", "Together these used 93 vCPU-hours."]}}